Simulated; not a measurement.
{"formula": "Cs2LiBiF6", "space_group": "Fm-3m", "property": "relaxed structure and formation energy", "method": {"name": "r²SCAN", "program": "dft", "known_error": "On oxides and halides in our tests, it missed measured formation enthalpies by 0.07 eV per atom and volumes by 1% on average. Its competing phases and elements may have used any of our builds. Put on one zero, their energies agreed within 0.13 meV per atom in nine of ten, but about one magnetic run in fifty ended in another state."}, "notes": ["A learned potential took the relaxation's first steps, and DFT finished it. No distortion of lower symmetry was looked for, except any that an order of spins or orbitals brings, so the crystal may be unstable against one.", "The values with spin–orbit coupling rest on a further run, with no atom moved. All the others leave it out. In our tests on four compounds of Pb, formation energies lay 0.12 eV per atom below measured enthalpies on average without the coupling, and 0.03 below with it.", "The hull is built from a list of measured and predicted phases of these elements, in the same method. Most of those were relaxed by a learned potential and then loosely by DFT, which in a few left the potential's cell as it was.", "Without spin–orbit coupling, which lowers free atoms of Tl, Pb, Bi and Po, the cohesive energy is too high.", "The formation energy is relative to bcc Cs, bcc Li, rhombohedral Bi and F₂ molecules.", "Our list of phases has no other structure of this formula, so none was compared.", "The relaxed crystal is itself among the listed phases, one from the Materials Project.", "Without spin–orbit coupling, the gap in r²SCAN of a compound of Pb, Bi or Po can be far wider than the real one, as it is in PbTe and Bi₂Te₃.", "With spin–orbit coupling a gap in r²SCAN is usually too narrow, so it needn't be nearer the real one than the gap without."], "structure": {"cell": {"a": 8.901}, "sites": [["Cs", "8c", 0.25, 0.25, 0.25], ["Li", "4a", 0, 0, 0], ["Bi", "4b", 0.5, 0.5, 0.5], ["F", "24e", 0.244, 0, 0]], "relaxed_in": "r²SCAN", "before_relaxation": {"source": "a calculated one from the Materials Project", "space_group": "Fm-3m", "cell": {"a": 9.084}, "sites": [["Cs", "8c", 0.25, 0.25, 0.25], ["Li", "4a", 0, 0, 0], ["Bi", "4b", 0.5, 0.5, 0.5], ["F", "24e", 0.2469, 0, 0]]}}, "values": {"formation_energy_eV_per_atom": -2.856, "energy_above_hull_meV_per_atom": 32, "cohesive_energy_eV_per_atom": 3.91, "band_gap_eV": 5.39, "gap_is_direct": false, "least_direct_gap_eV": 5.96, "density_g_per_cm3": 5.61, "volume_Å3_per_atom": 17.63, "magnetic_order": "none", "formation_energy_with_spin_orbit_eV_per_atom": -2.798, "band_gap_with_spin_orbit_eV": 4.1, "least_direct_gap_with_spin_orbit_eV": 4.64, "dimensions_of_bonding": 3, "is_polar": false, "nearest_neighbours_Å": {"Li–F": 2.17, "Bi–F": 2.28, "Cs–F": 3.15}, "neighbours": {"Cs": "12 F at 3.15 Å [CsF₁₂ cuboctahedron]", "Li": "6 F at 2.17 Å [LiF₆ octahedron]", "Bi": "6 F at 2.28 Å [BiF₆ octahedron]", "F": "1 Li at 2.17 Å, 1 Bi at 2.28 Å and 4 Cs at 3.15 Å"}, "shortest_distances_of_other_pairs_Å": {"Cs–Li": 3.85, "Cs–Bi": 3.85}, "lowest_mixture_of_other_formulas": [{"formula": "Cs2BiF5", "space_group": "Pnma", "share_of_atoms": 0.8, "formation_energy_eV_per_atom": -2.817, "structure_is_by_analogy": true}, {"formula": "LiF", "space_group": "Fm-3m", "share_of_atoms": 0.2, "formation_energy_eV_per_atom": -3.171, "structure_is_from": "the Materials Project"}], "energy_above_that_mixture_meV_per_atom": 32}, "notes_on_the_results": {"notes": ["Through its 6 F, Li shares corners with 6 Bi. Through its 6 F, Bi shares corners with 6 Li. That count leaves out Cs.", "No moments survive from a start with parallel spins.", "The band gap is indirect, from X to Γ. The least direct gap lies at X."]}, "run_times": {"relaxation_and_ground_state": ["The learned potential PET-MAD, first guess at the structure, which DFT may not use (10 atoms): 12 s on 4 vCPUs (Intel Xeon).", "r²SCAN single point, 3 runs (10 atoms): from 3 s (6×6×6 k-mesh) to 5 s (4×4×4 k-mesh) on 4 vCPUs, summing to 12 s.", "r²SCAN relaxation (10 atoms, 4×4×4 k-mesh, 6 steps): 9 s on 4 vCPUs (AMD EPYC 9R45).", "r²SCAN single point with band energies, 2 runs (10 atoms, 4×4×4 k-mesh): 7 s (bands at 32 k-points) and 11 s (bands at 25 k-points) on 4 vCPUs (Intel Xeon).", "r²SCAN+SOC single point with band energies (10 atoms, 4×4×4 k-mesh, bands at 9 k-points): 10 s on 4 vCPUs (AMD EPYC 9R14).", "r²SCAN+SOC single point with band energies (10 atoms, 4×4×4 k-mesh, with a search for the band edges over many further k-points): 10 s on 16 vCPUs (Intel Xeon).", "Together these used 6.7 vCPU-minutes."]}}